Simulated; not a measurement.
{"formula": "Tl2TbBiS4", "space_group": "P2/m", "property": "band gap", "method": {"name": "HSE06, without phonons or spin–orbit coupling", "program": "Our DFT code (and our DFT code for the ground state's spin–orbit coupling)", "known_error": "We have no test on a narrow gap among heavy atoms with 4f electrons in the core, and in our tests on 56 compounds of Tl, Pb or Bi, HSE06 without spin–orbit coupling missed the measured gap by 0.5 eV on average, and was usually too wide."}, "notes": ["Real 4f levels can lie within the gap, and absorb light below it.", "Coordinates of k are in the reciprocal axes of the conventional cell.", "The remaining notes are on the crystal's structure and ground state.", "Tb is calculated as trivalent, with its 4f electrons held in the core, so their moment and levels are left out. Its PAW file is pslibrary's, regenerated with an added f projector that was set by agreement with VASP.", "The ground state's two gaps alone don't show whether spin–orbit coupling has inverted the bands."], "caution": "Some of these results are doubtful; see the notes after them.", "structure": {"cell": {"a": 7.043, "b": 4.044, "c": 7.76, "beta": 107.43}, "sites": [["Tl", "1a", 0, 0, 0], ["Tl", "1e", 0.5, 0.5, 0], ["Tb", "1f", 0, 0.5, 0.5], ["Bi", "1g", 0.5, 0, 0.5], ["S", "2m", 0.2284, 0, 0.7034], ["S", "2n", 0.2571, 0.5, 0.2918]], "relaxed_in": "r²SCAN+rVV10", "starting_structure": "a calculated one from the Alexandria database"}, "values": {"band_gap_eV": 1.3, "gap_type": "indirect", "valence_top_at": "zone-boundary point k = (0, 0, 0.5)", "conduction_bottom_at": "zone-boundary point k = (0.5, 0.5, −0.5)", "least_direct_gap_eV": 1.74, "least_direct_gap_at": "Γ", "band_gap_with_spin_orbit_eV": null}, "ground_state": {"method": "r²SCAN+rVV10", "program": "Our DFT code, and our DFT code for spin–orbit coupling", "energy_above_hull_meV_per_atom": 0, "band_gap_eV": 0.99, "band_gap_with_spin_orbit_eV": 0.52, "magnetic_order_without_4f_moments": "none"}, "notes_on_the_results": {"notes": ["The gap with spin–orbit coupling isn't calculated in HSE06, since the build that ran it can't add the coupling with 4f electrons in the core. The change that the coupling makes in the ground state's gap can't stand in for HSE06's, since that gap is closed or may be inverted.", "Spin–orbit coupling, which is left out, may narrow this gap, or close or invert one so narrow.", "The remaining notes are on the crystal's structure and ground state.", "The earlier builds can't add it with PAW files that hold 4f electrons in the core. The two runs' gaps are 0.52 eV with the coupling and 0.97 eV without it. The gap with the coupling is given as it stands, so its difference from the ground state's own gap includes the change of PAW data."]}, "run_times": {"this_property": ["Our DFT code, HSE06 single point with band energies (8 atoms, 72 k-points, bands at 3 k-points): 66 s on 16 vCPUs (Intel Xeon)."]}}